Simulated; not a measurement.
{"material": "amorphous Ho₀.₇Ge₀.₃O₁.₆₅ on 4H-SiC", "family": "amorphous insulators on GaN and silicon carbide", "design": {"channel": "4H-SiC", "host": "Ho", "guest": "Ge", "share": 0.3, "nitrogen": 0}, "what": "band alignment of amorphous Ho₀.₇Ge₀.₃O₁.₆₅ on 4H-SiC(0001)", "method": "The line-up is the mean of 10 stacks in r²SCAN, and the insulator's edges are the median of 6 vibrating cells in dielectric-dependent PBE0. All were quenched with the learned potential PET-MAD. The channel's edges are HSE06's, with spin–orbit coupling. The code is our DFT code, but for the channel's lattice and spin–orbit shift and the permittivity, which are VASP's. The interfaces are abrupt, with no interlayer. A stack has a gap if r²SCAN gives it over 0.3 eV at its one k-point. The others are averaged in, and the barriers are unsound if they are the majority. The optical permittivity is from r²SCAN in VASP.", "check_against_measurements": {"summary": "Barriers for holes were compared with 18 photoemission values from three groups, mostly of simple oxides on GaN. A change of insulator within one group's values was 0.63 eV off, against 1.03 eV for predicting no change, but among the metal oxides alone it was hardly better than predicting no change. Barriers for electrons failed the same check (1.6 eV off, no better than no change), and oxynitrides, the interface's own dipole and the other properties are unchecked.", "properties": {"barrier for holes": {"bar": "missed, with an error in a change of 0.63 eV, where 0.5 was allowed and predicting no change gives 1.03", "least_change_taken_as_resolved": "0.65 eV"}}, "failed": {"barrier for electrons": "an error in a change of 1.63 eV, against a bar of 0.50 and 1.60 for predicting no change"}}, "known_limit": "Against 12 measured cases on GaN and SiC, ten of this method's conduction edges were within about 0.8 eV, as often high as low. MgO's was about 3 eV too low, and that of an oxide of Al and Ti 1.5 eV too high. So a change in the barrier for electrons between insulators was no better than predicting none. Where our DFT code holds a lanthanide's 4f shell in the core, it uses pslibrary's PAW files with an added f projector. That projector was set by agreement with VASP, so a repeat in VASP isn't wholly independent.", "caveats": ["The learned potential treated Ho as Y. DFT has Ho with its 4f shell in the core, so the edges leave out any 4f levels.", "By our own rule, a cell is partly crystallised if its cations' strongest Bragg peak is over half a perfect crystal's. Glassy ones have 0.15 to 0.4 of it, and some lie between.", "The hybrid's gaps of these glasses can miss those of real films by about 2 eV either way. Silica's is 9.9 eV against a measured 8.9 (Afanas'ev and Stesmans, 2000), and MgO's barriers on GaN are 2.3 eV for holes and 0.1 for electrons, against a measured 1.2 and 2.8 (Supardan and colleagues, 2019)."], "percent_of_stacks_with_a_gap": 20.0, "channel_gap_ev": 3.137, "values": {"electron_barrier_ev": null, "hole_barrier_ev": null, "insulator_gap_ev": 5.77, "density_g_cm3": 7.269, "optical_permittivity": 3.515}, "standard_errors_of_sampling": {"electron_barrier_ev": 0.15, "hole_barrier_ev": 0.131, "insulator_gap_ev": 0.114, "density_g_cm3": 0.057, "optical_permittivity": 0.025}, "partly_crystallised_but_counted_with_the_rest": {"stacks": "0 of 10", "cells_of_the_glass": "0 of 6"}, "definitions": "The barrier for holes is the channel's valence edge less the insulator's, and that for electrons is the insulator's conduction edge less the channel's. By our own rule, the glass's valence edge passes over one filled level for every 20 anions, which in oxides usually puts it 0.2 to 0.7 eV under the highest, and with nitrogen can put it further. Its conduction edge passes over up to as many empty levels that are spread over fewer than ten atoms.", "notes_on_the_results": {"why_null": "Most of this design's stacks have no gap, so charge can cross their interfaces and pin the line-up. The mean barriers are left null, as are those of each stack with no gap."}, "run_times": ["r²SCAN and HSE06 on the channel's crystal in our DFT code (8 atoms): 8 s on 16 vCPUs (Intel Xeon).", "melt, quench and vibrations of the glass with PET-MAD, 6 runs (106 atoms): 1,699 to 2,194 s each on 4 vCPUs (AMD EPYC).", "r²SCAN relaxation of the glass in our DFT code, 6 runs (106 atoms): 118 to 407 s each on 16 vCPUs (AMD EPYC, Intel Xeon).", "levels of the glass in our DFT code, once with HSE06 and twice with dielectric-dependent PBE0, 6 runs (106 atoms): 286 to 583 s each on 16 vCPUs (AMD EPYC, Intel Xeon).", "melt and quench of the insulator on the channel with PET-MAD, 10 runs (278 atoms): 779 to 1,866 s each on 16 vCPUs (AMD EPYC, Intel Xeon).", "r²SCAN relaxation of the stack in our DFT code, 10 runs (374 atoms): 224 to 546 s each on 16 vCPUs (AMD EPYC, Intel Xeon)."]}